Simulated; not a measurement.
{"formula": "TlCuZrF7", "space_group": "Cmcm", "property": "magnetic ordering temperature, exchange couplings and magnons", "method": {"name": "r²SCAN+U (U = 3 eV on Cu) fit to collinear orders' energies, with a classical Monte Carlo", "program": "The DFT code and UppASD 6.0.2", "known_error": "Our tests had too few crystals with such spins to give its error."}, "notes": ["The couplings are from the energies of collinear orders, with the relaxed crystal held. 15 runs were made, in cells of up to 40 atoms. The k-meshes have 16 to 36 points.", "The Curie–Weiss temperature is much rougher than an ordering temperature, and can have the wrong sign where couplings compete.", "With the same couplings, quantum spins S would have mean-field and Curie–Weiss temperatures (S + 1)/S times as large as these classical ones.", "With a U the couplings and magnons may still be too strong. Classical spins order too low, which can hide that in the temperature.", "The values leave out spin–orbit coupling.", "The remaining notes are on the crystal's structure and ground state.", "In our tests on five chlorides and bromides, the gap in r²SCAN with a U was up to 1.5 eV too narrow. We have tested no fluoride, whose gap may be several eV too narrow.", "r²SCAN+U can choose the wrong magnetic order, or give one to a crystal that really has none.", "Where Cu is beyond divalent, the gap and the moments can be false: r²SCAN with a U gave both to LaCuO₃, whose films are paramagnetic metals (Wang et al., arXiv:2504.07369, 2025)."], "caution": "Some of these results are doubtful; see the notes after them.", "values": {"neel_temperature_K": null}, "structure": {"cell": {"a": 6.415, "b": 11.555, "c": 7.949}, "sites": [["Tl", "4a", 0, 0, 0], ["Cu", "4c", 0, 0.3196, 0.25], ["Zr", "4c", 0, 0.6821, 0.25], ["F", "4c", 0, 0.5066, 0.25], ["F", "8f", 0, 0.3059, 0.0057], ["F", "8g", 0.1963, 0.8354, 0.25], ["F", "8g", 0.196, 0.1349, 0.25]], "relaxed_in": "r²SCAN+U (U = 3 eV on Cu)", "starting_structure": "a calculated one from the Open Quantum Materials Database"}, "ground_state": {"method": "r²SCAN+U", "program": "dft", "energy_above_hull_meV_per_atom": 29, "magnetic_order": "antiferromagnetic"}, "notes_on_the_results": {"notes": ["Without a U, this fit gave KCuF₃ five times its measured temperature, so with spins on Cu none of the figures below is given as a value.", "They are fitted to E = −Σ J e·e over pairs of unit vectors, so a positive J favours parallel spins. There are 6 couplings, out to 8.4 Å, which take in those of longer bonds. Of the couplings, 1 is too small to tell from none, and taken as none. The fit misses the energies by 0.00 meV per spin, where those energies span 1.5 meV per spin. The spins are Cu 1.0 μB, by the orders' net moments.", "The chief couplings in meV, each with the first atom's number of such neighbours and how their spins lie: Cu–Cu 0.00 (4 at 5.35 Å, half opposed), −0.01 (2 at 5.76 Å, half opposed), −0.52 (2 at 6.41 Å, opposed), +0.01 (4 at 6.61 Å, half opposed), −0.23 (2 at 7.95 Å, opposed).", "All of one atom's couplings add up to: Cu +1.50 meV. In such a sum each counts as positive where it favours this order. In the model, parallel spins lie 1.5 meV per spin above this order, with the structure held.", "In the model this order is stable against every small turn, so no spiral, canting or other order lies lower.", "In a classical Monte Carlo (UppASD) it orders at 2.4 K, against 5.8 K in mean field. In one direction its order has next to no stiffness, since its layers or chains are hardly coupled or since couplings cancel, and a lone layer or chain of such spins never quite orders. So the Monte Carlo's figure is only an estimate: the temperature at which the order spreads across the finite sample that was simulated, or across one of its layers. Whether and where the real crystal orders would depend on its anisotropy and on quantum fluctuations, which are left out. The Curie–Weiss temperature is −5.6 K for these classical spins.", "Magnons, by UppASD's linear spin-wave theory without anisotropy: their band is 3.1 meV wide, and long waves travel at 2.4 km/s in the fastest direction. The long waves' speed in the slowest direction couldn't be settled."]}, "run_times": {"this_property": ["r²SCAN+U single point, 13 runs (40 atoms, spin-polarised): from 11 s (18 k-points) to 37 s (16 k-points) on 16 vCPUs, summing to 4.9 min.", "r²SCAN+U single point, 2 runs (20 atoms, 36 k-points, spin-polarised): 23 to 33 s each on 4 vCPUs (Intel Xeon).", "UppASD, classical Heisenberg Monte Carlo temperature scan with the model's ground state and spin waves (4 spins and 28 couplings per cell, supercells of some thousands of spins): 25 s on 16 vCPUs (AMD EPYC).", "Together these used 89 vCPU-minutes."]}}